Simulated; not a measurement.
{"step": "N2H4* → NH2NH* + H*", "covered_by": "acac*, 4 in the cell, or 2.3 a nm²", "abbreviations": {"acac": "acetylacetonate, C5H7O2"}, "face": "Mo(110)", "about": "Part of a network of reactions for the thermal atomic layer deposition of Mo on itself. The slab was cut from the crystal at rev-vdW-DF2's lattice (a = 3.149 Å), and is 6.7 Å thick, with its lowest 50% of atoms held. In rev-vdW-DF2's tests of this slab with Cl, CO and an adatom, a finer k-mesh than the energies' moved an energy of adsorption by up to 0.03 eV (1.5%), a wider cell (where the site was the same) by 0.02 eV (0.8%), and more held layers by 0.02 eV (0.9%), where the percentages are of those energies' mean size. ", "method": "Plane-wave PAW DFT in our DFT code. rev-vdW-DF2 made the structures and vibrations, from starts that learned potentials proposed, and r²SCAN+rVV10, optB88-vdW and RPBE are single points on those structures. optB88-vdW is close kin to rev-vdW-DF2, so their agreement shows little. RPBE has no dispersion, so it binds large fragments too weakly, to the slab and to each other. A star marks what is adsorbed. Energies are electronic, with no zero-point energy unless they say so. PET-MAD ran with D3 dispersion. The slab is Mo100, with its lowest 50 atoms held, in a cell of 1.75 nm² by 25 Å, with a dipole correction. Its k-mesh is 2×2 shifted for structures and 3×3 for energies, which are extrapolated from a Gaussian smearing of 0.2 eV. Each energy had a search for lower electronic states. rev-vdW-DF2's also tested for a magnet, and the other methods have spin only where it found one. In a bond or a structure the slab's atoms are marked (s) and the layer's (l), and z is from the slab's highest atom under the layer alone. Atoms count as bonded within 1.22 times the sum of their covalent radii plus 0.1 Å, and hollows of different stacking aren't told apart. Wavenumbers are with the slab held still, so by the reduced mass the stretch of a bond to one of its atoms is too low, by up to about half where that atom is much the lighter. The layer is held still too, so the stretch of a heavy atom's bond to one of its light atoms can be several times too low. The layer's copies are spectators, and whatever the equation names is added to them. Every structure has that same count, which stay whole on the slab but are arranged anew, and its energy is taken against the layer alone, as its own search arranged it, which needn't be the lowest way. What is added can squeeze the spectators into the rest of a small cell, which can cost more than on a wide face at this coverage. Only a metal atom that is added, bare or in a complex, may bond to spectators, and not if one of its ligands is their like. Any other bond to one counts as another species, and so as another step. Whether such a layer would form, or last at a process's temperature, isn't tested here. Each reactant and product is at its lowest found, in a cell of its own with the whole layer.", "the_layer_alone_in_rev-vdW-DF2": {"copies_by_their_bonds": {"C to 1 Mo (×2); C to 2 Mo; O to 2 Mo (×2)": 3, "C to 2 Mo (×3); O to 2 Mo; O to 3 Mo": 1}}, "search": "The learned potential PET-MAD began 18 scans and 40 guesses with the bonds half made, tried tops in 112 further arrangements of the spectators, and refined the lowest. DFT tried 3 of its lowest paths, and a lower one may exist. Moves between sites, of the spectators too, are taken to be faster than the step.", "known_errors": ["Against 15 barriers of small molecules on Ru, Rh, Ir and NiAl, derived from measurements (three are those of functionals that match molecular beams, one of them RPBE), the mean absolute error was 0.41 eV (46% of the mean size) in rev-vdW-DF2, 0.50 (55%) in r²SCAN+rVV10, 0.35 (39%) in optB88-vdW and 0.16 (18%) in RPBE. On average rev-vdW-DF2 put the 7 from the gas 0.56 eV (77%) too low, the 5 splittings on the surface 0.29 eV (31%) too low and the 3 recombinations 0.28 eV (22%) too high. In rev-vdW-DF2, 29 differences between them of over 0.2 eV (0.87 on average) were 58% off, and 86% had the right sign. So rev-vdW-DF2 missed our pass mark (0.2 eV and 25%, with differences under 50% off and 85% right in sign). RPBE met it. Trends between faces are barely tested. No measured case had a halogen, a precursor or a large ligand, or was on Mo or a silicide.", "That check is of clean faces. Among spectators only two values were checked, water's binding among O on Ru and CO's barrier to burning among O on Rh (with 0.44 of a layer, against the measured 0.5), and the mean absolute error was 0.18 eV (20% of the mean size) in rev-vdW-DF2, 0.33 (37%) in r²SCAN+rVV10, 0.18 (21%) in optB88-vdW and 0.27 (30%) in RPBE. These are too few for a pass.", "A lower arrangement may exist. A fragment that is no step's reactant has seldom had such a start.", "Of 161 random states and tops on covered faces, a search twice as long from another seed found one lower by over 0.1 eV for 29 (18%), by 1.12 eV at most, and only a higher one for 25. It found one for 1 of the 2 that had none.", "In 14 random cases with no spin in the narrower cells, VASP's r²SCAN+rVV10 gave the saddles' heights over their two ends within 0.008 eV of this program's on average (1.0% of their mean size), and 0.04 eV at worst."], "outcome": "The top is a saddle that was converged on DFT's forces, with a negative curvature along its mode. DFT relaxations from its two sides gave the structures before and after it. Those could stop at 0.05 eV/Å, so either may be a shelf and no true minimum.", "top_above_the_reactants_eV": {"covered": {"rev-vdW-DF2": 0.96, "r²SCAN+rVV10": 1.01, "optB88-vdW": 1.02, "RPBE": 0.98, "range": "0.06 eV, 6% of their mean size (0.06 eV without RPBE)"}, "clean": {"rev-vdW-DF2": 0.58, "r²SCAN+rVV10": 0.59, "optB88-vdW": 0.63, "RPBE": 0.69}}, "top_above_the_free_molecule_eV": {"covered": {"rev-vdW-DF2": -0.79, "r²SCAN+rVV10": -0.83, "optB88-vdW": -0.79, "RPBE": 0.39, "range": "1.22 eV, 174% of their mean size (0.04 eV without RPBE)", "signs": "differ, but only by RPBE's"}, "clean": {"rev-vdW-DF2": -1.15, "r²SCAN+rVV10": -1.29, "optB88-vdW": -1.09, "RPBE": -0.22}}, "top_above_the_products_eV": {"covered": {"rev-vdW-DF2": 1.73, "r²SCAN+rVV10": 2.08, "optB88-vdW": 1.51, "RPBE": 1.64, "range": "0.57 eV, 33% of their mean size (0.57 eV without RPBE)"}, "clean": {"rev-vdW-DF2": 1.83, "r²SCAN+rVV10": 1.93, "optB88-vdW": 1.87, "RPBE": 1.81}}, "reaction_energy_eV": {"covered": {"rev-vdW-DF2": -0.77, "r²SCAN+rVV10": -1.07, "optB88-vdW": -0.49, "RPBE": -0.66, "range": "0.58 eV, 78% of their mean size (0.58 eV without RPBE)", "signs": "agree"}, "clean": {"rev-vdW-DF2": -1.25, "r²SCAN+rVV10": -1.34, "optB88-vdW": -1.24, "RPBE": -1.12}}, "rise_of_the_top_from_the_clean_face_eV": {"rev-vdW-DF2": 0.36, "r²SCAN+rVV10": 0.46, "optB88-vdW": 0.3, "RPBE": 0.61, "range": "0.31 eV, 72% of their mean size (0.16 eV without RPBE)", "signs": "agree"}, "rates": {"about": "By transition-state theory, at kT/h over the highest in free energy of the top and the two sides, with no tunnelling, diffusion or count of equivalent paths. Where two fragments meet, a constant is per site, and is to be multiplied by both coverages. The adsorbate's atoms vibrate harmonically on a rigid slab, with imaginary modes and those under 50 cm⁻¹ raised to that, which understates the entropy of what is loosely bound. They leave out the layer's own vibrations and the entropy of its arrangements.", "°C": [200, 300, 400], "forward": {"rev-vdW-DF2_zero_point_change_to_the_top_eV": -0.19, "rev-vdW-DF2_prefactor_over_the_top_at_300_°C_per_s": "1.1e+13", "log10_rate_constant_per_s": {"rev-vdW-DF2": [4.8, 6.3, 7.4], "r²SCAN+rVV10": [4.3, 5.9, 7.0], "optB88-vdW": [4.2, 5.8, 6.9], "RPBE": [4.5, 6.1, 7.2], "range": [0.6, 0.5, 0.5], "range_without_RPBE": [0.6, 0.5, 0.5]}}, "backward": {"rev-vdW-DF2_zero_point_change_to_the_top_eV": -0.02, "rev-vdW-DF2_prefactor_over_the_top_at_300_°C_per_s": "1.2e+13", "log10_rate_constant_per_s": {"rev-vdW-DF2": [-5.2, -2.0, 0.3], "r²SCAN+rVV10": [-8.9, -5.1, -2.3], "optB88-vdW": [-2.9, 0.0, 1.9], "RPBE": [-4.2, -1.2, 1.0], "range": [6.0, 5.1, 4.2], "range_without_RPBE": [6.0, 5.1, 4.2]}}, "from_the_gas": {"about": "Of an ideal gas that is trapped at every collision, and then either leaves or takes this step, on 15 sites a nm². It assumes a free way to where the path begins, which may be a ready hole in the layer, so the real chance may be orders of magnitude lower.", "collisions_per_site_and_s_at_10_Pa": [14000.0, 13000.0, 12000.0], "log10_chance_per_collision_if_the_way_in_is_free": {"rev-vdW-DF2": [0.0, 0.0, 0.0], "r²SCAN+rVV10": [0.0, 0.0, 0.0], "optB88-vdW": [0.0, 0.0, 0.0], "RPBE": [-8.0, -7.4, -6.9], "range": [8.0, 7.4, 6.9], "range_without_RPBE": [0.0, 0.0, 0.0]}}}, "in_rev-vdW-DF2": {"apart": {"N2H4*": "N to 1 Mo (×2)", "H*": "H to 3 Mo", "NH2NH*": "N to 2 Mo; N to 1 Mo"}, "along_the_path": {"before": {"eV_against_the_top_on_the_structures_mesh": -0.71, "parting_N1–H3_Å": 1.03, "bonded": "N to 1 Mo (×2)"}, "top": {"eV_against_the_top_on_the_structures_mesh": 0.0, "parting_N1–H3_Å": 1.3, "bonded": "N to 2 Mo; H to 1 Mo; N to 1 Mo"}, "after": {"eV_against_the_top_on_the_structures_mesh": -1.35, "parting_N1–H3_Å": 2.37, "bonded": "N to 2 Mo; H to 2 Mo; N to 1 Mo"}}, "at_the_top": {"bonds_to_the_slab_Å": {"N1–Mo(s)": [2.26, 2.55], "H3–Mo(s)": [1.91], "N4–Mo(s)": [2.29]}, "own_bonds_Å": {"N1–H2": 1.03, "N1–H3": 1.3, "N1–N4": 1.46, "N4–H5": 1.03, "N4–H6": 1.03}, "bader_charge_e": -0.25, "bader_charges_e": {"N1": -0.74, "H2": 0.36, "H3": 0.07, "N4": -0.74, "H5": 0.37, "H6": 0.42}, "work_function_eV": {"the_layer_alone": 3.74, "with_it": 3.51}, "wavenumbers_cm-1": "1258i 174 192 298 333 414 623 736 868 1034 1101 1186 1273 1555 1567 3243 3252 3336", "to_the_nearest_spectators_Å": ["H2–H(l) 2.28", "H6–O(l) 2.30", "H3–O(l) 2.47"], "structure_Å": "N1 0.00 0.00 1.79; H2 0.05 0.54 2.67; H3 1.14 -0.48 1.41; N4 -0.48 -1.36 2.03; H5 0.12 -1.87 2.70; H6 -1.45 -1.35 2.36; Mo(s) -1.07 0.71 -0.07; Mo(s) 1.64 0.67 -0.04; Mo(s) -0.21 -1.97 -0.16; H(l) -2.15 1.05 2.99; O(l) -3.59 -0.85 1.64; O(l) 3.01 1.13 1.61"}}, "notes": ["Some of the clean face's values are from a cell of another width."], "doubts": ["The barrier to getting through the layer from the gas has no estimate here, and may be what limits this step."], "run_times": ["a search for a fragment's layers with the learned potential PET-MAD (212 atoms): 4,289 s on 16 vCPUs (AMD EPYC).", "anneals by molecular dynamics, and relaxations with a learned potential, and not DFT (156 atoms): 136 s on one shared H100.", "relaxations with a learned potential, and not DFT (156 atoms): 3 s on one shared H100.", "rev-vdW-DF2 relaxation of a slab in our DFT code, 4 runs (156 atoms): 498 to 811 s each on 16 vCPUs (AMD EPYC).", "a run of our DFT code that needed more memory, 3 runs (156 to 162 atoms): 304 to 416 s each on 16 vCPUs (AMD EPYC, Intel Xeon).", "rev-vdW-DF2 single point on a slab in our DFT code, with a search for lower electronic states, 3 runs (156 to 162 atoms): 426 to 676 s each on 32 vCPUs (AMD EPYC, Intel Xeon).", "a search for a fragment's poses with the learned potential PET-MAD (106 atoms): 119 s on 16 vCPUs (AMD EPYC).", "a search for a step's saddles with the learned potential PET-MAD, 2 runs (106 to 162 atoms): 512 to 3,170 s each on 16 vCPUs (AMD EPYC).", "a search for a fragment's poses among spectators with the learned potential PET-MAD (162 atoms): 1,137 s on 16 vCPUs (Intel Xeon).", "rev-vdW-DF2 search for a saddle and its ends in our DFT code, with the learned potential PET-MAD choosing the steps (162 atoms): 4,614 s on 16 vCPUs (Intel Xeon).", "r²SCAN+rVV10 single point on a slab in our DFT code, with a search for lower electronic states, 2 runs (156 to 162 atoms): 355 to 420 s each on 16 vCPUs (AMD EPYC).", "optB88-vdW single point on a slab in our DFT code, with a search for lower electronic states, 2 runs (156 to 162 atoms): 151 to 179 s each on 16 vCPUs (AMD EPYC).", "RPBE single point on a slab in our DFT code, with a search for lower electronic states, 2 runs (156 to 162 atoms): 136 to 149 s each on 16 vCPUs (AMD EPYC, Intel Xeon).", "rev-vdW-DF2 single point on a slab in our DFT code, with a search for lower electronic states (156 atoms): 78 s on 16 vCPUs (AMD EPYC).", "rev-vdW-DF2 force constants of an adsorbate by finite differences in our DFT code (162 atoms): 1,584 s on 16 vCPUs (AMD EPYC)."]}